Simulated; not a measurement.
{"formula": "K2YBiTe4", "space_group": "P2/m", "property": "band gap", "method": {"name": "HSE06, without phonons or spin–orbit coupling, but for the values that name the coupling", "program": "dft", "known_error": "In our tests on 56 compounds of Tl, Pb or Bi, HSE06 without spin–orbit coupling missed the measured gap by 0.5 eV on average, and was usually too wide."}, "notes": ["The change that spin–orbit coupling makes to the gap is from HSE06 made self-consistent with it.", "In our tests on 16 gaps under 4 eV, HSE06 with the coupling was 0.2 eV narrower than measured on average, and it can be 1 eV narrower in an ionic crystal.", "Coordinates of k are in the reciprocal axes of the conventional cell."], "structure": {"cell": {"a": 7.836, "b": 4.496, "c": 8.513, "beta": 107.65}, "sites": [["K", "1a", 0, 0, 0], ["K", "1e", 0.5, 0.5, 0], ["Y", "1f", 0, 0.5, 0.5], ["Bi", "1g", 0.5, 0, 0.5], ["Te", "2m", 0.2335, 0, 0.7118], ["Te", "2n", 0.2576, 0.5, 0.286]], "relaxed_in": "r²SCAN+rVV10", "starting_structure": "a calculated one from the Alexandria database"}, "values": {"band_gap_eV": 2.22, "gap_type": "indirect", "valence_top_at": "zone-boundary point k = (0, 0.5, 0)", "conduction_bottom_at": "zone-boundary point k = (0, 0, 0.5)", "least_direct_gap_eV": 2.26, "least_direct_gap_at": "zone-boundary point k = (0.5, 0, 0)", "band_gap_with_spin_orbit_eV": 1.51, "gap_type_with_spin_orbit": "direct, or nearly so", "least_direct_gap_with_spin_orbit_eV": 1.51}, "ground_state": {"method": "r²SCAN+rVV10", "program": "dft", "energy_above_hull_meV_per_atom": 4, "band_gap_eV": 1.93, "band_gap_with_spin_orbit_eV": 1.24, "magnetic_order": "none"}, "run_times": {"this_property": ["HSE06 single point with band energies, 2 runs (8 atoms): 9 s (18 k-points, bands at 3 k-points) and 21 s (45 k-points, bands at 9 k-points) on 16 vCPUs.", "HSE06+SOC single point with band energies (8 atoms, 18 k-points, bands at 3 k-points): 2.0 min on 16 vCPUs (Intel Xeon).", "Together these used 41 vCPU-minutes."]}}